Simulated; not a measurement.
{"series": "Ions by the loss of X from Mg(CF3)X, in the gas", "what_changes": "the ligand X", "about": "These values are gathered from the members' own records, and the series may have further members that aren't given here. A pair of members is compared in the methods that have both. The methods disagree on it if two put it in opposite orders, each by more than any stated margin, and it's otherwise too close to tell if one is within that margin. Signs are counted likewise. A percentage is null where the mean size is within the margin. Agreement between methods doesn't show that they're right.", "quantities": [{"quantity": "the threshold at 0 K of dissociative attachment, with the electron on what is lost, in eV", "methods_and_checks": ["A threshold is the least energy that an electron has to bring for the parts at rest, with no barrier or resonance calculated, and a negative one means that the step gives out energy. Single points in PySCF, in a triple-zeta basis with diffuse functions (quadruple zeta for CCSD(T)), on ωB97X-D3(BJ) structures, with a shared spin–orbit shift and, unless the value is vertical, zero-point energy. A member may never have been made. Each ion has the lowest form that any start reached. Other isomers weren't searched for, and may lie lower. Thresholds of attachment aren't checked against measurements."], "members": [{"member": "e⁻ + MgCp(CF3) → Mg(CF3) + Cp⁻ (X = Cp)", "ωB97M-V": 1.88, "PBE0-D3(BJ)": 1.77, "r²SCAN-D4": 1.79, "B2GP-PLYP-D3(BJ)": 1.8}, {"member": "e⁻ + Mg(CF3)2 → Mg(CF3) + CF3⁻ (X = CF3, trifluoromethyl)", "ωB97M-V": 1.04, "PBE0-D3(BJ)": 1.03, "r²SCAN-D4": 0.95, "B2GP-PLYP-D3(BJ)": 1.02}, {"member": "e⁻ + Mg(CF3)Cl → Mg(CF3) + Cl⁻ (X = Cl)", "ωB97M-V": 1.2, "PBE0-D3(BJ)": 1.08, "r²SCAN-D4": 1.1, "B2GP-PLYP-D3(BJ)": 1.15, "CCSD(T)": 1.23}], "agreement": {"margin": 0.05, "all methods": {"on_each_member's_sign": {"agree": 3, "disagree": 0}, "on_each_pair's_order": {"agree": 2, "disagree": 0, "too_close_to_tell": 1}}, "PBE0-D3(BJ) against ωB97M-V": {"on_each_member's_sign": {"agree": 3, "disagree": 0}, "on_each_pair's_order": {"agree": 2, "disagree": 0, "too_close_to_tell": 1}, "mean_difference": -0.08, "mean_absolute_difference_as_percent_of_the_mean_size": 5.8, "mean_absolute_difference_in_changes_between_members_as_percent_of_their_mean_size": 13.1}, "r²SCAN-D4 against ωB97M-V": {"on_each_member's_sign": {"agree": 3, "disagree": 0}, "on_each_pair's_order": {"agree": 3, "disagree": 0}, "mean_difference": -0.0933, "mean_absolute_difference_as_percent_of_the_mean_size": 6.8, "mean_absolute_difference_in_changes_between_members_as_percent_of_their_mean_size": 1.2}, "B2GP-PLYP-D3(BJ) against ωB97M-V": {"on_each_member's_sign": {"agree": 3, "disagree": 0}, "on_each_pair's_order": {"agree": 3, "disagree": 0}, "mean_difference": -0.05, "mean_absolute_difference_as_percent_of_the_mean_size": 3.6, "mean_absolute_difference_in_changes_between_members_as_percent_of_their_mean_size": 7.1}}}, {"quantity": "the threshold at 0 K of dissociative ionisation, in eV", "methods_and_checks": ["A threshold is the least energy that an electron has to bring for the parts at rest, with no barrier or resonance calculated, and a negative one means that the step gives out energy. Single points in PySCF, in a triple-zeta basis with diffuse functions (quadruple zeta for CCSD(T)), on ωB97X-D3(BJ) structures, with a shared spin–orbit shift and, unless the value is vertical, zero-point energy. A member may never have been made. Each ion has the lowest form that any start reached. Other isomers weren't searched for, and may lie lower. The check that follows covers only the members that are marked as within it. On 16 measured thresholds of dissociative ionisation (of halomethanes, three hydrides and three carbonyls), ωB97M-V is off by a mean of 0.25 eV (2.1%), which passes the limit of 3% that was set beforehand, as do its trends."], "members": [{"member": "e⁻ + MgCp(CF3) → Mg(CF3)⁺ + Cp + 2 e⁻ (X = Cp)", "ωB97M-V": 11.13, "PBE0-D3(BJ)": 11.06, "r²SCAN-D4": 11.04, "B2GP-PLYP-D3(BJ)": 11.2}, {"member": "e⁻ + Mg(CF3)2 → Mg(CF3)⁺ + CF3 + 2 e⁻ (X = CF3, trifluoromethyl)", "ωB97M-V": 10.33, "PBE0-D3(BJ)": 10.08, "r²SCAN-D4": 10.01, "B2GP-PLYP-D3(BJ)": 10.24}, {"member": "e⁻ + Mg(CF3)Cl → Mg(CF3)⁺ + Cl + 2 e⁻ (X = Cl)", "ωB97M-V": 12.25, "PBE0-D3(BJ)": 12.16, "r²SCAN-D4": 12.23, "B2GP-PLYP-D3(BJ)": 12.22, "CCSD(T)": 12.3}], "agreement": {"margin": 0.05, "all methods": {"on_each_member's_sign": {"agree": 3, "disagree": 0}, "on_each_pair's_order": {"agree": 3, "disagree": 0}}, "PBE0-D3(BJ) against ωB97M-V": {"on_each_member's_sign": {"agree": 3, "disagree": 0}, "on_each_pair's_order": {"agree": 3, "disagree": 0}, "mean_difference": -0.137, "mean_absolute_difference_as_percent_of_the_mean_size": 1.2, "mean_absolute_difference_in_changes_between_members_as_percent_of_their_mean_size": 9.4}, "r²SCAN-D4 against ωB97M-V": {"on_each_member's_sign": {"agree": 3, "disagree": 0}, "on_each_pair's_order": {"agree": 3, "disagree": 0}, "mean_difference": -0.143, "mean_absolute_difference_as_percent_of_the_mean_size": 1.3, "mean_absolute_difference_in_changes_between_members_as_percent_of_their_mean_size": 15.6}, "B2GP-PLYP-D3(BJ) against ωB97M-V": {"on_each_member's_sign": {"agree": 3, "disagree": 0}, "on_each_pair's_order": {"agree": 3, "disagree": 0}, "mean_difference": -0.0167, "mean_absolute_difference_as_percent_of_the_mean_size": 0.6, "mean_absolute_difference_in_changes_between_members_as_percent_of_their_mean_size": 8.3}}}, {"quantity": "the threshold at 0 K of dissociative attachment, with the electron on what remains, in eV", "methods_and_checks": ["A threshold is the least energy that an electron has to bring for the parts at rest, with no barrier or resonance calculated, and a negative one means that the step gives out energy. Single points in PySCF, in a triple-zeta basis with diffuse functions (quadruple zeta for CCSD(T)), on ωB97X-D3(BJ) structures, with a shared spin–orbit shift and, unless the value is vertical, zero-point energy. A member may never have been made. Each ion has the lowest form that any start reached. Other isomers weren't searched for, and may lie lower. Thresholds of attachment aren't checked against measurements."], "members": [{"member": "e⁻ + MgCp(CF3) → Mg(CF3)⁻ + Cp (X = Cp)", "ωB97M-V": 2.06, "PBE0-D3(BJ)": 2.02, "r²SCAN-D4": 2.07, "B2GP-PLYP-D3(BJ)": 2.15}, {"member": "e⁻ + Mg(CF3)2 → Mg(CF3)⁻ + CF3 (X = CF3, trifluoromethyl)", "ωB97M-V": 1.26, "PBE0-D3(BJ)": 1.04, "r²SCAN-D4": 1.04, "B2GP-PLYP-D3(BJ)": 1.18}, {"member": "e⁻ + Mg(CF3)Cl → Mg(CF3)⁻ + Cl (X = Cl)", "ωB97M-V": 3.18, "PBE0-D3(BJ)": 3.12, "r²SCAN-D4": 3.27, "B2GP-PLYP-D3(BJ)": 3.16, "CCSD(T)": 3.1}], "agreement": {"margin": 0.05, "all methods": {"on_each_member's_sign": {"agree": 3, "disagree": 0}, "on_each_pair's_order": {"agree": 3, "disagree": 0}}, "PBE0-D3(BJ) against ωB97M-V": {"on_each_member's_sign": {"agree": 3, "disagree": 0}, "on_each_pair's_order": {"agree": 3, "disagree": 0}, "mean_difference": -0.107, "mean_absolute_difference_as_percent_of_the_mean_size": 4.9, "mean_absolute_difference_in_changes_between_members_as_percent_of_their_mean_size": 9.4}, "r²SCAN-D4 against ωB97M-V": {"on_each_member's_sign": {"agree": 3, "disagree": 0}, "on_each_pair's_order": {"agree": 3, "disagree": 0}, "mean_difference": -0.04, "mean_absolute_difference_as_percent_of_the_mean_size": 4.9, "mean_absolute_difference_in_changes_between_members_as_percent_of_their_mean_size": 16.1}, "B2GP-PLYP-D3(BJ) against ωB97M-V": {"on_each_member's_sign": {"agree": 3, "disagree": 0}, "on_each_pair's_order": {"agree": 3, "disagree": 0}, "mean_difference": -0.00333, "mean_absolute_difference_as_percent_of_the_mean_size": 2.9, "mean_absolute_difference_in_changes_between_members_as_percent_of_their_mean_size": 8.9}}}]}